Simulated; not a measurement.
{"formula": "Pt12In3Ge", "space_group": "P4/mmm", "property": "electric field gradients and quadrupole couplings", "method": {"name": "r²SCAN", "program": "dft", "known_error": "These runs use's own PAW data, which differ from the ground state's."}, "notes": ["The gradients are for atoms at rest. Vzz is the tensor's principal value of largest size. A coupling is the size of eQVzz/h, for the isotope's tabulated quadrupole moment Q (Stone, IAEA, INDC(NDS)-0833, 2021). A site's number counts its element's sites in the structure's order.", "Spin–orbit coupling is left out, which can move the gradients at and beside Pt and In. In our tests it moved some heavy elements' by next to nothing, and Bi's in Bi₂Se₃ by over half."], "caution": "Some of these results are doubtful; see the notes after them.", "structure": {"cell": {"a": 3.991, "c": 15.984}, "sites": [["Pt", "1a", 0, 0, 0], ["Pt", "1b", 0, 0, 0.5], ["Pt", "2g", 0, 0, 0.254], ["Pt", "4i", 0, 0.5, 0.1264], ["Pt", "4i", 0, 0.5, 0.3805], ["In", "1c", 0.5, 0.5, 0], ["In", "2h", 0.5, 0.5, 0.2515], ["Ge", "1d", 0.5, 0.5, 0.5]], "relaxed_in": "r²SCAN", "starting_structure": "a calculated one from the Alexandria database"}, "values": {"sites": {"Pt1": {"Vzz_1e21_V_per_m2": -10.3, "asymmetry": 0.0, "Vzz_axis": "along c"}, "Pt2": {"Vzz_1e21_V_per_m2": -20.4, "asymmetry": 0.0, "Vzz_axis": "along c"}, "Pt3": {"Vzz_1e21_V_per_m2": -9.83, "asymmetry": 0.0, "Vzz_axis": "along c"}, "Pt4": {"Vzz_1e21_V_per_m2": -9.95, "asymmetry": 0.03, "Vzz_axis": "at right angles to c"}, "Pt5": {"Vzz_1e21_V_per_m2": -14.0, "asymmetry": 0.1, "Vzz_axis": "at right angles to c"}, "In1": {"Vzz_1e21_V_per_m2": null}, "In2": {"Vzz_1e21_V_per_m2": 0.75, "asymmetry": 0.0, "isotope": "115In", "quadrupole_coupling_size_MHz": 14.0, "highest_NQR_line_MHz": 2.33}, "Ge": {"Vzz_1e21_V_per_m2": -1.04, "asymmetry": 0.0, "isotope": "73Ge", "quadrupole_coupling_size_MHz": 4.95, "highest_NQR_line_MHz": 0.824}}}, "ground_state": {"method": "r²SCAN", "program": "dft", "energy_above_hull_meV_per_atom": 25, "magnetic_order": "none"}, "notes_on_the_results": {"notes": ["In 10²¹ V/m², Vzz comes out as −0.15 (asymmetry 0.00) at In1. That isn't given as a value, since it changes much with the k-points.", "By Löwdin's projections in the DFT code, Pt1's d orbitals hold 9.01 electrons, and dxy + dx²−y² − (dxz + dyz)/2 − dz² is +0.07, with z along the axis of Vzz; Pt2's d orbitals hold 8.98 electrons, and dxy + dx²−y² − (dxz + dyz)/2 − dz² is +0.04, with z along the axis of Vzz; Pt5's d orbitals hold 9.00 electrons, and dxy + dx²−y² − (dxz + dyz)/2 − dz² is +0.05, with z along the axis of Vzz. These counts move charge from anions to cations, so they compare only between sites with like neighbours, and to about 0.03 electron. A positive imbalance makes Vzz more positive, but uneven p orbitals, which aren't counted, often outweigh it.", "The gradient at Pt1, Pt2, Pt3, Pt4 and Pt5 is what is left of large parts that cancel.", "At In2 and Ge, a coarser mesh of k-points may change the gradient by up to a quarter, or by 0.04 × 10²¹ V/m² where it is small.", "We haven't compared a gradient at Pt1, Pt2, Pt3, Pt4 and Pt5 with measurement, so the known error doesn't cover it.", "The remaining notes are on the crystal's structure and ground state.", "Spin–orbit coupling takes the ground state's density of states at the Fermi level from 0.68 to 0.53 per eV per atom."]}, "run_times": {"this_property": ["r²SCAN single point with electric field gradients (16 atoms, 726 k-points): 4.3 min on 4 vCPUs (Intel Xeon).", "r²SCAN single point with electric field gradients on a coarser k-mesh as a check (16 atoms, 324 k-points): 55 s on 4 vCPUs (Intel Xeon).", "r²SCAN single point (16 atoms, 864 k-points): 17 s on 16 vCPUs (AMD EPYC).", "Together these used 25 vCPU-minutes."]}}